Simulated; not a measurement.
{"formula": "Ag2NiRhF8", "space_group": "P2/m", "property": "surface energy and work function", "of": {"face": "(0 1 0)", "termination": "half a plane of NiF2, with Ag at 1.50 Å beneath it as cut"}, "method": {"name": "r²SCAN on a slab", "program": "dft", "known_error": "In our r²SCAN tests on four faces of Fe and Ni, work functions were 0.25 to 1.0 eV too low, and Fe's mean surface energy matched measurement; other magnets' are untested."}, "notes": ["The slab was started in the crystal's magnetic order, and no other was tried at the face.", "The surface stress is rough: in our test on one face of a metal, it went from 0.8 to 1.9 N/m with the mesh and the thickness.", "The moments are sizes, for each element's outermost atoms, however deep those lie. Each is within a sphere whose radius is about 0.4 of its atom's shortest bond, so a change in that bond at the face changes the value by that alone.", "The cut leaves half of one plane on each side, and a face that ends in a whole plane can have very different values.", "The cut breaks 7.6 Ag–F (2.25 Å) and 7.6 Ni–F (2.04 Å) bonds per nm², for the two new faces together.", "The slab's atoms weren't shaken in DFT, so any distortion that orders the orbitals at the face may have been missed. In our tests with a U on six faces whose ions have a choice of orbitals, shaking lowered two surface energies, by 12 and 23%.", "The slab is bare and stoichiometric. A learned potential (PET-OMat) chose its cut and starting positions, from which r²SCAN relaxed it. A reconstruction may have been missed, and no other thickness was tried.", "The remaining notes are on the crystal's structure and ground state.", "Without a U, r²SCAN can turn an insulating oxide or halide with moments into a metal.", "r²SCAN can give a metal moments that are too large, or that the real one lacks, and can choose the wrong order."], "caution": "Some of these results are doubtful; see the notes after them.", "values": {"surface_energy_J_per_m2": 0.55, "work_function_eV": 6.51, "tensile_surface_stress_averaged_over_directions_N_per_m": 0.7, "outer_atoms_move_out_from_slab_middle_A": {"Ni": -0.32, "F": 0.07}, "moment_within_spheres_of_topmost_atoms_μB": {"Ni": 1.63}, "their_moment_within_spheres_in_the_crystal_μB": {"Ni": 1.55}}, "structure": {"cell": {"a": 5.035, "b": 6.281, "c": 5.238, "beta": 92.74}, "sites": [["Ag", "2i", 0, 0.2392, 0], ["Ni", "1g", 0.5, 0, 0.5], ["Rh", "1h", 0.5, 0.5, 0.5], ["F", "2m", 0.2617, 0, 0.2097], ["F", "2n", 0.25, 0.5, 0.2001], ["F", "4o", 0.306, 0.2557, 0.643]], "relaxed_in": "r²SCAN", "starting_structure": "a calculated one from the Alexandria database", "slab": {"atoms": 48, "thickness_A": 12.6, "surface_cell": {"a": 5.04, "b": 10.48, "gamma": 92.7}}}, "ground_state": {"method": "r²SCAN", "program": "dft", "energy_above_hull_meV_per_atom": 34, "magnetic_order": "ferromagnetic", "kind_of_order_is_decided_in_this_method": false}, "notes_on_the_results": {"notes": ["In r²SCAN+U (U = 2.4 eV on Ni) the crystal is a metal. Here it's relaxed and cut without the U, which our slabs keep only for closed shells, or for magnets with a clear gap. The slab's d or f electrons may still have settled in other orbitals than the crystal's, which isn't checked directly.", "The remaining notes are on the crystal's structure and ground state.", "The magnetic order is undecided, since the lowest states are too close to rank with confidence.", "The ground state's Fermi level lies about 0.2 eV below a gap of about 1.6 eV, with 1 hole between them for every 12 atoms."]}, "run_times": {"this_property": ["The learned potential PET-OMat, first guess at the structure, which DFT may not use (12 atoms): 11 s on 4 vCPUs (Intel Xeon).", "The learned potential PET-OMat, screening and relaxations of candidate slabs, 3 runs (at most 96 atoms): from 76 s (1 face) to 5.3 min (14 faces) on 16 vCPUs (Intel Xeon), summing to 8.2 min.", "r²SCAN relaxation in a fixed cell, 3 runs (spin-polarised, cell with vacuum): from 39 s (24 atoms, 48 k-points, 5 steps) to 2.9 min (48 atoms, 32 k-points, 6 steps) on 16 vCPUs, summing to 4.9 min.", "r²SCAN single point, 6 runs (spin-polarised): from 22 s (12 atoms, 1,287 k-points) to 3.4 min (48 atoms, 66 k-points, cell with vacuum) on 16 vCPUs, summing to 10 min.", "Together these used 6.2 vCPU-hours.", "These runs were for 3 cuts of its faces together."]}}